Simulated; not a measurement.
{"formula": "K9Fe2O7", "space_group": "P2_13", "property": "Bader charges", "method": {"name": "r²SCAN+U (U = 2.5 eV on Fe), with Bader's analysis of the density", "program": "our DFT code", "known_error": "In our tests on over 100 crystals, our DFT code's and VASP's mean charges of an element differed by 0.01 e in the median, and by about 0.3 e at most, in perchlorates, where our DFT code's match a calculation with all the electrons."}, "notes": ["Sites are numbered by element in the order of the structure's list, and are given only where an element's atoms differ by 0.05 e or more.", "A Bader charge is not an oxidation state: in a salt it's usually smaller, and in an alloy it also counts how the atoms share the space.", "Our own script averages the atoms' charges, and gives any maximum of the density on a bond between two like atoms of a non-metal or metalloid to those atoms.", "The remaining notes are on the crystal's structure and ground state.", "In our tests on oxides, the gap in r²SCAN with a U missed measured ones by 0.5 eV on average, and was about as often too wide as too narrow.", "r²SCAN+U can choose the wrong magnetic order, or give one to a crystal that really has none."], "caution": "The crystal's structure or ground state is in some doubt; see the notes after the results.", "structure": {"cell": {"a": 10.942}, "sites": [["K", "4a", 0.0189, 0.0189, 0.0189], ["K", "4a", 0.1823, 0.1823, 0.1823], ["K", "4a", 0.8511, 0.8511, 0.8511], ["K", "12b", 0.0296, 0.788, 0.5837], ["K", "12b", 0.0359, 0.7458, 0.089], ["Fe", "4a", 0.3476, 0.3476, 0.3476], ["Fe", "4a", 0.6775, 0.6775, 0.6775], ["O", "4a", 0.4496, 0.4496, 0.4496], ["O", "12b", 0.0651, 0.6925, 0.3327], ["O", "12b", 0.0921, 0.8169, 0.8451]], "relaxed_in": "r²SCAN+U (U = 2.5 eV on Fe)", "starting_structure": "a calculated one from the Materials Project"}, "values": {"mean_charges_e": {"K": 0.8, "Fe": 1.39, "O": -1.42}, "charges_of_unlike_sites_e": {"Fe1": 1.67, "Fe2": 1.1}, "mean_basin_volumes_Å3": {"K": 19.2, "Fe": 12.6, "O": 18.5}}, "ground_state": {"method": "r²SCAN+U", "program": "our DFT code", "energy_above_hull_meV_per_atom": 0, "magnetic_order": "ferromagnetic", "kind_of_order_is_decided_in_this_method": false}, "notes_on_the_results": {"notes": ["The remaining notes are on the crystal's structure and ground state.", "The magnetic order is undecided, since the lowest states are too close to rank with confidence.", "The gap depends on the order: in r²SCAN+U and on the same k-points, another state, with opposed spins and no net moment, has a gap that is 0.18 eV wider."]}, "run_times": {"this_property": ["Our DFT code, r²SCAN+U single point with Bader charges (72 atoms, 32 k-points, spin-polarised): 5.3 min on 16 vCPUs (Intel Xeon)."]}}